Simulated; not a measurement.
{"formula": "V4O5(AsO4)2", "space_group": "P1", "property": "magnetic ground state among collinear orders", "method": {"name": "r²SCAN", "program": "dft", "known_error": "On insulators without a U in our tests, it told rightly whether a magnet has a net moment or is an antiferromagnet in 124 of 135, missed measured ordered moments by 0.4 μB on average, and gave an order to 9 of 22 that really have none. Its competing phases and elements may have used one too. Put on one zero, their energies agreed within 0.13 meV per atom in nine of ten, but about one magnetic run in fifty ended in another state."}, "notes": ["The moments are spins alone, and a site's is that within a sphere whose radius is about 0.4 of its atom's shortest bond.", "A label such as V1 counts that element's sites, in the structure's order."], "caution": "Some of these results are doubtful; see the notes after them.", "values": {"magnetic_order": "antiferromagnetic", "kind_of_order_is_decided_in_this_method": false, "net_moment_μB_per_formula_unit": 0.0, "site_moments_μB": {"V1": [0.76, -0.76], "V2": [0.82, -0.82], "V3": [0.74, -0.74], "V4": [0.62, -0.62], "O3": [0.12, -0.12], "O5": [0.12, -0.12], "O6": [0.09, -0.09], "O13": [0.14, -0.14]}, "list_of_orders": [{"order": "spins opposed in all of the V2–V4 pairs at 3.02 Å, none of the V1–V4 pairs at 3.10 Å, all of the V2–V4 pairs at 3.14 Å, none at 3.55 Å, none of the V1–V3 pairs at 3.61 Å and all of the V1–V2 pairs at 3.81 Å", "energy_meV_per_magnetic_atom": -0.2}, {"order": "the ground state's order (spins opposed in all of the V2–V4 pairs at 3.02 Å, none of the V1–V4 pairs at 3.10 Å, none of the V2–V4 pairs at 3.14 Å, none at 3.55 Å, none of the V1–V3 pairs at 3.61 Å and all of the V1–V2 pairs at 3.81 Å)", "energy_meV_per_magnetic_atom": -0.2}, {"order": "parallel spins", "energy_meV_per_magnetic_atom": 0}, {"order": "spins opposed in none of the V2–V4 pairs at 3.02 Å, all of the V1–V4 pairs at 3.10 Å, all of the V2–V4 pairs at 3.14 Å, all at 3.55 Å, all of the V1–V3 pairs at 3.61 Å and all of the V1–V2 pairs at 3.81 Å", "energy_meV_per_magnetic_atom": 45}]}, "structure": {"cell": {"a": 4.938, "b": 4.955, "c": 8.803, "alpha": 79.54, "beta": 89.58, "gamma": 80.66}, "sites": [["V", "1a", 0, 0, 0], ["V", "1a", 0.1971, 0.1664, 0.3865], ["V", "1a", 0.4942, 0.2846, 0.7416], ["V", "1a", 0.7703, 0.8267, 0.3251], ["As", "1a", 0.5175, 0.4963, 0.0959], ["As", "1a", 0.952, 0.7339, 0.685], ["O", "1a", 0.0302, 0.039, 0.2126], ["O", "1a", 0.1922, 0.619, 0.0416], ["O", "1a", 0.2384, 0.1371, 0.895], ["O", "1a", 0.2866, 0.6481, 0.7305], ["O", "1a", 0.3799, 0.2028, 0.5835], ["O", "1a", 0.4669, 0.8062, 0.4063], ["O", "1a", 0.5186, 0.266, 0.2646], ["O", "1a", 0.6775, 0.7675, 0.1193], ["O", "1a", 0.6867, 0.326, 0.9636], ["O", "1a", 0.7923, 0.9296, 0.8109], ["O", "1a", 0.8051, 0.4628, 0.6663], ["O", "1a", 0.9364, 0.9455, 0.5045], ["O", "1a", 0.9975, 0.4849, 0.3652]], "relaxed_in": "r²SCAN", "starting_structure": "a calculated one from the Materials Project"}, "ground_state": {"method": "r²SCAN", "program": "dft", "energy_above_hull_meV_per_atom": 22}, "notes_on_the_results": {"notes": ["By their coarse meshes of k-points, the list's energies can be several meV off.", "The magnetic order is undecided, since the lowest states are too close to rank with confidence. One of them has a net moment of 4.0 μB per formula unit, and the values are for another. Spins are opposed in all of the V2–V4 pairs at 3.01 Å and in none of the V1–V4 pairs at 3.10 Å. The pairs that O bridges at over 140° are V–O–V at 3.55 to 3.64 Å (170 to 175°), all parallel; and V–O–V at 3.81 Å (154°), all opposed.", "This is the lowest state found from 39 collinear starts. The list's distances and energies, per V, are from rougher runs with fewer k-points, on the structure relaxed from parallel spins. With the two compared states relaxed and with the full k-points, this state lies 0.6 meV per V below parallel spins. The gap depends on the order: in r²SCAN and on the same k-points, another state, with a net moment of 4.0 μB per formula unit, has a gap that is 0.09 eV narrower. In the rougher runs, an opposed order at −0.2 meV per V has a gap in r²SCAN that is 0.29 eV wider than parallel spins'. The list leaves out further states, from +1.7 up.", "Without a U, the gap in r²SCAN of a compound with moments on an open d shell can be several times too narrow."]}}